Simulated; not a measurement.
{"formula": "SrHfO3", "space_group": "P4/mbm", "property": "band gap under pressure", "method": {"name": "r²SCAN, from cells of slightly less and more volume with the shape and atoms relaxed, at 0 K", "program": "dft", "known_error": "In our tests of r²SCAN on nine mostly stiff crystals without moments, the gap's dE/d ln V was on average 1.0 eV from the measured one and its dE/dP 7 meV per GPa, though a soft crystal's error per GPa can be many times that."}, "notes": ["The slopes leave out spin–orbit coupling, which can change them.", "The remaining notes are on the crystal's structure and ground state.", "The gap in r²SCAN is typically 20 to 30% too narrow, by our tests."], "caution": "Some of these results are doubtful; see the notes after them.", "values": {"gap_slope_with_pressure_meV_per_GPa": 9.4, "gap_slope_with_log_volume_eV": -1.53, "least_direct_gap_slope_with_log_volume_eV": 0.47, "hydrostatic_bulk_modulus_GPa": 162}, "structure": {"cell": {"a": 5.748, "c": 4.152}, "sites": [["Sr", "2c", 0, 0.5, 0.5], ["Hf", "2a", 0, 0, 0], ["O", "2b", 0, 0, 0.5], ["O", "4g", 0.1983, 0.6983, 0]], "relaxed_in": "r²SCAN", "starting_structure": "a calculated one from the Materials Project"}, "ground_state": {"method": "r²SCAN", "program": "dft", "energy_above_hull_meV_per_atom": 13, "band_gap_eV": 4.31, "band_gap_with_spin_orbit_eV": 4.22, "magnetic_order": "none"}, "notes_on_the_results": {"notes": ["With 2% less and more volume (steps of 0.02 in ln V), and the shape and atoms relaxed, the pressure changes by +3.38 and −3.12 GPa, which is a bulk modulus of 162 GPa. Each 1% of volume changes a by 0.38% and c by 0.23%.", "The r²SCAN gap changes by +30 meV when squeezed and by −32 meV when stretched, so dE/d ln V is −1.53 eV and dE/dP is 9.4 meV per GPa.", "The least direct gap changes by −12 meV when squeezed and by +7 meV when stretched, so its dE/d ln V is 0.47 eV and its dE/dP is −2.9 meV per GPa. The two sides differ, so that slope is rough.", "A slope of under 1 eV in the volume is within the method's error, so even its sign is unsure.", "The remaining notes are on the crystal's structure and ground state.", "The crystal lies 13 meV per atom above another structure of this formula, one from the Materials Project in space group Pnma."]}, "run_times": {"this_property": ["r²SCAN relaxation in a fixed cell, 4 runs (10 atoms, 300 k-points): from 6 s (1 step) to 9 s (3 steps) on 16 vCPUs (AMD EPYC), summing to 29 s.", "r²SCAN relaxation in a fixed cell (10 atoms, 300 k-points, 2 steps): 13 s on 4 vCPUs (AMD EPYC).", "r²SCAN single point with band energies, 3 runs (10 atoms, 72 k-points, bands at 58 k-points): 9 to 11 s each on 4 vCPUs (AMD EPYC), summing to 30 s.", "Together these used 11 vCPU-minutes."]}}